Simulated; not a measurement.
{"formula": "VMn2Co3", "space_group": "Cmmm", "property": "orbital make-up of the electronic states", "method": {"name": "r²SCAN, with Löwdin's projections of the states", "program": "our DFT code", "known_error": "In our tests on 61 crystals, our DFT code and VASP agreed within 0.05 eV on a centre and 1 point on a share nine times in ten, but another choice of orbitals often changes a share by 10 to 60% of itself, and typically moves a centre by 0.1 eV, or by 0.3 for an early metal's d and 0.7 for a metal's p."}, "notes": ["Our DFT code projects the states on free atoms' orbitals, made orthogonal by Löwdin's method, and our own script averages over energy, so counts and shares are approximate.", "A shell's centre is the mean energy of the middle 80% of its filled states, over all its element's atoms, and its marks are the means around their 10% and 90% points. Its count includes its share of the bonds, so a formally empty shell has one too.", "Energies are from the Fermi level, and states are counted down to −12 eV, or −17 for V 3d. A shell may have gaps between its marks, so its centre is a mean and needn't be a level. Weight in a distant band can pull a mark far out, and the centre too.", "Densities of states are of both spins, and are converged to about 5%, except beside narrow peaks and in dips. Those at the Fermi level are averaged over about 0.1 eV, so beside a steep edge they take in its tail.", "The rest of the states lies in shells that aren't named, such as most elements' outer s, or in no orbital, as between the atoms. Most metals' empty p shells aren't projected on, so their neighbours' counts and shares take in part of that weight.", "The remaining notes are on the crystal's structure and ground state.", "r²SCAN can give a metal moments that are too large, or that the real one lacks, and can choose the wrong order.", "r²SCAN's large moments on Mn made several metals' volumes over 5% too large in our tests."], "values": {"filled_shells": {"V 3d": {"electrons_per_atom": 3.9, "centre_eV": -2.61, "lower_mark_eV": -4.4, "upper_mark_eV": -0.8}, "Mn 3d": {"electrons_per_atom": 5.7, "centre_eV": -2.38, "lower_mark_eV": -4.4, "upper_mark_eV": -1.0}, "Co 3d": {"electrons_per_atom": 7.8, "centre_eV": -2.36, "lower_mark_eV": -4.2, "upper_mark_eV": -1.0}}, "states_at_the_fermi_level_per_eV_per_atom": 0.38, "mean_states_per_eV_per_atom_in_ranges_from_the_fermi_level": {"−1.5 to 0 eV": 1.26, "−0.3 to 0 eV": 0.37, "0 to 0.3 eV": 0.39, "0 to 1.5 eV": 0.82}, "shares_at_the_fermi_level_percent": {"V 3d": 34, "Co 3d": 22, "Mn 3d": 20, "the rest": 24}, "states_at_the_fermi_level_per_eV_per_atom_of_its_element": {"V 3d": 0.77, "Mn 3d": 0.23, "Co 3d": 0.17}}, "structure": {"cell": {"a": 4.068, "b": 12.189, "c": 5.756}, "sites": [["V", "4i", 0, 0.337, 0], ["Mn", "2a", 0, 0, 0], ["Mn", "2d", 0, 0, 0.5], ["Mn", "4j", 0, 0.333, 0.5], ["Co", "4l", 0, 0.5, 0.2455], ["Co", "8n", 0, 0.1694, 0.241]], "relaxed_in": "r²SCAN", "starting_structure": "a calculated one from the Alexandria database"}, "ground_state": {"method": "r²SCAN", "program": "our DFT code", "energy_above_hull_meV_per_atom": 0, "magnetic_order": "ferrimagnetic"}, "notes_on_the_results": {"notes": ["Within 1.5 eV of the Fermi level the density of states, per eV and atom and averaged over about 0.1 eV, is highest (2.55) at −1.20 eV. Within 1.5 eV of the Fermi level it is lowest (0.35) at −0.20 eV."]}, "run_times": {"this_property": ["Our DFT code, r²SCAN single point with density of states (12 atoms, 486 k-points, 3,468-point k-mesh for the density of states, spin-polarised): 2.6 min on 16 vCPUs (AMD EPYC)."]}}